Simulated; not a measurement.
{"formula": "YOsRhSi2", "space_group": "I-4m2", "property": "band gap", "method": {"name": "HSE06, without phonons or spin–orbit coupling", "program": "dft", "known_error": "In our tests HSE06 closed several narrow gaps, of up to 0.3 eV, and an optical one of 0.75 eV. A zero can also be false where the real crystal has a lower symmetry."}, "values": {"band_gap_eV": 0.0, "band_gap_with_spin_orbit_eV": null}, "structure": {"cell": {"a": 4.117, "c": 9.73}, "sites": [["Y", "2a", 0, 0, 0], ["Os", "2c", 0, 0.5, 0.25], ["Rh", "2d", 0, 0.5, 0.75], ["Si", "4e", 0, 0, 0.3727]], "relaxed_in": "r²SCAN", "starting_structure": "a calculated one from the Open Quantum Materials Database"}, "ground_state": {"method": "r²SCAN", "program": "dft", "energy_above_hull_meV_per_atom": 0, "band_gap_eV": 0.0, "band_gap_with_spin_orbit_eV": 0.0, "magnetic_order": "none"}, "notes_on_the_results": {"notes": ["HSE06 with spin–orbit coupling wasn't run, since so plain a metal would have no gap with it either."]}, "run_times": {"this_property": ["HSE06 single point with band energies (5 atoms, 243 k-points, bands at 8 k-points): 35 s on 16 vCPUs (Intel Xeon)."]}}